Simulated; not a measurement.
{"formula": "LiCr3Cl8", "space_group": "R-3m", "property": "magnetic ordering temperature, exchange couplings and magnons", "method": {"name": "r²SCAN linear response, with a classical Monte Carlo", "program": "The DFT code and UppASD 6.0.2"}, "notes": ["These values belong to the calculated collinear order, which may well not be the real one, and another order would have others.", "The spins are turned slightly, with all the electrons free to relax, and the energy is mapped on E = −Σ J e·e over pairs of unit vectors, so a positive J favours parallel spins.", "The response leaves out the U with which the crystal was relaxed.", "The Curie–Weiss temperature is much rougher than an ordering temperature, and can have the wrong sign where couplings compete.", "A coupling's neighbours are the number of such pairs that an atom of its first site has, on average.", "An element's sites are numbered as they come in the structure.", "The remaining notes are on the crystal's structure and ground state.", "r²SCAN+U+rVV10 can choose the wrong magnetic order, or give one to a crystal that really has none."], "caution": "Some of these results are doubtful; see the notes after them.", "values": {"curie_temperature_K": 91, "mean_field_temperature_K": 115, "curie_weiss_temperature_K": 115, "model_keeps_the_order": true, "magnon_bandwidth_meV": 23, "spin_wave_stiffness_meV_Å2": 75, "exchange_stiffness_pJ_per_m": 1.3, "mean_spins_with_what_they_induce_μB": {"Cr": 3.67}, "chief_couplings": [{"pair": "Cr–Cr", "distance_Å": 3.57, "neighbours": 4, "J_meV": 4.04}, {"pair": "Cr–Cr", "distance_Å": 7.08, "neighbours": 4, "J_meV": 0.85}, {"pair": "Cr–Cr", "distance_Å": 7.08, "neighbours": 2, "J_meV": -0.04}, {"pair": "Cr–Cr", "distance_Å": 7.15, "neighbours": 4, "J_meV": 2.26}, {"pair": "Cr–Cr", "distance_Å": 7.15, "neighbours": 2, "J_meV": -0.02}]}, "structure": {"cell": {"a": 7.146, "c": 17.271}, "sites": [["Li", "3a", 0, 0, 0], ["Cr", "9e", 0.5, 0, 0], ["Cl", "6c", 0, 0, 0.2462], ["Cl", "18h", 0.1596, 0.8404, 0.591]], "relaxed_in": "r²SCAN+U+rVV10 (U = 1 eV on Cr)", "starting_structure": "a calculated one from the Alexandria database"}, "ground_state": {"method": "r²SCAN+U+rVV10", "program": "dft", "energy_above_hull_meV_per_atom": 25, "magnetic_order": "ferromagnetic", "kind_of_order_is_decided_in_this_method": false}, "notes_on_the_results": {"notes": ["An oxide or a halide without a gap is often a false metal, whose couplings can be far from the real crystal's.", "In this calculation it is a metal. The moment on Cl1 (0.14 μB) counts as induced, and not as a spin. Induced moments are by Hirshfeld's partitioning.", "All of one atom's couplings add up to: Cr +29.7 meV. The model fades them out between 12 and 24 Å, and each sum is of the faded ones, though the chief couplings are given whole.", "In the model this order is stable against every small turn, so no spiral, canting or other order lies lower.", "The magnons are from linear spin-wave theory without anisotropy. Their stiffness is the geometric mean of three principal values that run from 37 to 110 meV Å². The higher magnons would be broadened by the electrons' spin flips.", "The response is on a k-mesh of 343 points, with a smearing of 0.1 eV.", "A metal's distant couplings converge slowly. In our test on 142 metals of up to 16 atoms, by the force theorem, a k-mesh 1.5 times as fine, with the couplings faded out by 36 Å, changed the mean-field temperature by a median 1%. It changed those stiffnesses and magnon speeds that we would give as values by a median 3%, and one in ten by over 14%, and it reversed the order's stability against small turns in 9 of the metals.", "The remaining notes are on the crystal's structure and ground state.", "The magnetic order is undecided, since the lowest states are too close to rank with confidence.", "The ground state's Fermi level lies about 0.3 eV below a gap of about 0.5 eV, with 1 hole between them for every 12 atoms.", "The crystal comes out as a metal with its U, which suits insulators: a U favours moments, and an order of charges or orbitals that would open a gap can be missed."]}, "run_times": {"this_property": ["r²SCAN single point (12 atoms, 4×4×4 k-mesh, spin-polarised, light settings): 18 s on 4 vCPUs (Intel Xeon).", "r²SCAN single point with exchange couplings (12 atoms, 7×7×7 k-mesh, spin-polarised): 5.8 min on 4 vCPUs (Intel Xeon).", "UppASD, classical Heisenberg Monte Carlo temperature scan with the model's ground state and spin waves (3 spins and 1,038 couplings per cell, supercells of some thousands of spins): 2.7 min on 2 vCPUs (AMD EPYC).", "Together these used 30 vCPU-minutes."]}}